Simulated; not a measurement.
{"formula": "Sc2AuZn", "space_group": "P4/mmm", "property": "orbital make-up of the electronic states", "method": {"name": "r²SCAN, with Löwdin's projections of the states", "program": "our DFT code", "known_error": "In our tests on 61 crystals, our DFT code and VASP agreed within 0.05 eV on a centre and 1 point on a share nine times in ten, but another choice of orbitals often changes a share by 10 to 60% of itself, and typically moves a centre by 0.1 eV, or by 0.3 for an early metal's d and 0.7 for a metal's p."}, "notes": ["Our DFT code projects the states on free atoms' orbitals, made orthogonal by Löwdin's method, and our own script averages over energy, so counts and shares are approximate.", "A shell's centre is the mean energy of the middle 80% of its filled states, over all its element's atoms, and its marks are the means around their 10% and 90% points. Its count includes its share of the bonds, so a formally empty shell has one too.", "In our tests against measurement (in arXiv:1505.05245 and arXiv:2007.11150), r²SCAN put the d states of Zn and Cd 1.6 to 3.2 eV too high.", "Energies are from the Fermi level, and states are counted down to −12 eV, or −17 for Sc 3d and Zn 3d. A shell may have gaps between its marks, so its centre is a mean and needn't be a level. Weight in a distant band can pull a mark far out, and the centre too.", "Densities of states are of both spins, and are converged to about 5%, except beside narrow peaks and in dips. Those at the Fermi level are averaged over about 0.1 eV, so beside a steep edge they take in its tail.", "The rest of the states lies in shells that aren't named, such as most elements' outer s, or in no orbital, as between the atoms. Most metals' empty p shells aren't projected on, so their neighbours' counts and shares take in part of that weight.", "The d shell of Sc is wide enough to take in part of the neighbours' states, so its weight in the filled states and at the Fermi level can be too high.", "These states are calculated without spin–orbit coupling, which would split Au 5d."], "caution": "The crystal's structure or ground state is in some doubt; see the notes after the results.", "structure": {"cell": {"a": 4.728, "c": 3.377}, "sites": [["Sc", "2e", 0, 0.5, 0.5], ["Au", "1a", 0, 0, 0], ["Zn", "1c", 0.5, 0.5, 0]], "relaxed_in": "r²SCAN", "starting_structure": "a calculated one from the Open Quantum Materials Database"}, "values": {"filled_shells": {"Sc 3d": {"electrons_per_atom": 2.0, "centre_eV": -2.01, "lower_mark_eV": -5.6, "upper_mark_eV": -0.3}, "Au 5d": {"electrons_per_atom": 9.5, "centre_eV": -5.29, "lower_mark_eV": -5.9, "upper_mark_eV": -4.4}, "Zn 3d": {"electrons_per_atom": 9.9, "centre_eV": -7.37, "lower_mark_eV": -7.5, "upper_mark_eV": -7.3}}, "states_at_the_fermi_level_per_eV_per_atom": 0.39, "mean_states_per_eV_per_atom_in_ranges_from_the_fermi_level": {"−1.5 to 0 eV": 0.62, "−0.3 to 0 eV": 0.54, "0 to 0.3 eV": 0.38, "0 to 1.5 eV": 1.0}, "shares_at_the_fermi_level_percent": {"Sc 3d": 64, "Au 5d": 5, "the rest": 31}, "states_at_the_fermi_level_per_eV_per_atom_of_its_element": {"Sc 3d": 0.49, "Au 5d": 0.071, "Zn 3d": 0.007}}, "ground_state": {"method": "r²SCAN", "program": "our DFT code", "energy_above_hull_meV_per_atom": 0, "magnetic_order": "none"}, "notes_on_the_results": {"notes": ["Within 1.5 eV of the Fermi level the density of states, per eV and atom and averaged over about 0.1 eV, is highest (1.71) at +0.60 eV. It stays above half of that from +0.38 to +0.72 eV. Within 1.5 eV of the Fermi level it is lowest (0.34) at +0.05 eV.", "The remaining notes are on the crystal's structure and ground state.", "Learned potentials relaxed some other structures of this formula and put them higher, and DFT didn't calculate them, so one may still be lower."]}, "run_times": {"this_property": ["Our DFT code, r²SCAN single point with density of states (4 atoms, 704 k-points, 3,724-point k-mesh for the density of states): 18 s on 4 vCPUs (AMD EPYC)."]}}